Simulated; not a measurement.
{"formula": "AgInS2", "space_group": "R-3m", "property": "point defect", "of": {"defect": "interstitial H"}, "method": {"name": "HSE06 supercell at one k-point, with the atoms held where r²SCAN left them after a search in PBEsol, and corrected for its size", "program": "VASP 6.6.1, with our DFT code for the band gap and the permittivities, and pydefect 0.10.1 for the correction", "known_error": "Hydrogen's levels were 0.09 eV from measured ones on average in eight semiconductors."}, "notes": ["Only its likeliest places were calculated, so a lower one may have been missed. Only the nearest neighbours are listed, so longer bonds may be left out.", "A shallow level's depth isn't the hybrid's own, since the model takes its mass and permittivity from the study in r²SCAN.", "The remaining notes are on the crystal's structure and ground state.", "The measured crystal that matches it was made under high pressure, and may be only metastable at normal pressure.", "A real form can lie above another if it is made at high pressure or temperature. DFT can also misrank two forms, as r²SCAN puts rutile above anatase, and hcp Co above bcc.", "r²SCAN puts Cu's and Ag's filled d levels too high, so such a compound's gap is typically 0.6 to 1.1 eV too narrow, and can close."], "caution": "Some of these results are doubtful; see the notes after them.", "structure": {"cell": {"a": 3.787, "c": 19.266}, "sites": [["Ag", "3a", 0, 0, 0], ["In", "3b", 0, 0, 0.5], ["S", "6c", 0, 0, 0.2442]], "relaxed_in": "r²SCAN", "starting_structure": "a calculated one from the Materials Project"}, "values": {"host_band_gap_eV": 0.91, "stable_charges": [1, 0], "transition_levels": [{"charges": "+1/0", "above_valence_band_eV": 0.9, "below_conduction_band_eV": 0.01, "kind": "shallow donor"}]}, "ground_state": {"method": "r²SCAN", "program": "our DFT code", "energy_above_hull_meV_per_atom": 44, "magnetic_order": "none"}, "notes_on_the_results": {"notes": ["Charges from +1 to −1 were calculated, in a supercell of 48 atoms whose images lie 10.2 Å apart. There, at one mean-value k-point, away from Γ, VASP relaxed eleven defect structures with PBEsol, and then, with r²SCAN, the best at each charge that the defect held. A relaxation stops, often at its first step in the second functional, once it is predicted to gain under 4 meV more in the first or 8 meV in the second, and that gain is counted. One that runs out of steps may have up to 50 meV left. The size correction (after Kumagai and Oba) uses a static permittivity of 17 to 28 by axis. Across a direct gap of only 0.43 eV that permittivity may be too large, and so the correction too small.", "VASP then ran HSE06 on two of the defect's structures and on the perfect cell, with the atoms held. Those are the states that were stable in r²SCAN or might become so, and the hybrid hasn't tested any other charge. The valence-band top is the perfect cell's highest level, moved by r²SCAN's step from its k-point to the true top, and the gap of 0.9 eV is HSE06's by our DFT code.", "As the Fermi level rises through the gap, the defect's charge goes from +1 to 0. (+1/0) is shallow: no deeper state of its electron was found, and a hydrogen-like model with a calculated band mass of 0.43 free-electron masses binds it by roughly 0.01 eV. No negative state was found to be stable in the gap.", "Counting from the valence-band top, the study from r²SCAN's energies, in the same gap, has (+1/0) shallow, about 0.01 eV from the conduction-band bottom by a hydrogen-like model.", "At a charge of +1, it has 1 S at 1.38 Å.", "In HSE06 some of the charge is in a band at a charge of 0, so that state is left out.", "These further numbers aren't settled. A state at a charge of 0 isn't counted, since some of the charge is in a band. If it is counted, then by HSE06's own states, at +1 and 0, (+1/0) lies 0.40 eV inside the conduction band. The energy of so spread an electron depends on the cell. At its one k-point, the perfect crystal's lowest empty level lies 0.63 eV above the conduction-band bottom, and the electron gains up to 0.14 eV by exchange with itself.", "The remaining notes are on the crystal's structure and ground state.", "The crystal lies 44 meV per atom above another structure of this formula, a measured one (COD 1509402) in space group I-42d."]}, "run_times": {"this_property": ["Our DFT code, r²SCAN single point (4 atoms, 108 k-points): 2 s on 4 vCPUs (AMD EPYC).", "Our DFT code, HSE06 single point with band energies (4 atoms, 196 k-points, bands at 2 k-points): 20 s on 16 vCPUs (AMD EPYC).", "Our DFT code, HSE06 single point (4 atoms, 196 k-points): 10 s on 16 vCPUs (AMD EPYC).", "Our DFT code, r²SCAN single point with band energies (4 atoms, 256 k-points, bands at 4 k-points): 3 s on 4 vCPUs (AMD EPYC).", "Our DFT code, r²SCAN DFPT Γ-point phonons, permittivity and Born charges with their ground state (4 atoms, 500 k-points, 2,916-point k-mesh for the density and further k-points of its own for the field's response): 32 s on 16 vCPUs (AMD EPYC).", "pydefect, finite-size charge corrections, 12 runs: 2 to 3 s each on 4 vCPUs, summing to 27 s.", "Its runs, timed or not, include those on the perfect crystal, and the semilocal search for the defect's structures."]}}